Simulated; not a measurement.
{"formula": "Li2NdDyO2Se2", "space_group": "P4mm", "property": "band gap", "method": {"name": "HSE06, without phonons or spin–orbit coupling", "program": "our DFT code", "known_error": "In our tests on six semiconductors with 4f electrons in the core, HSE06's gap was narrower than the measured one, mostly an edge of absorption, by 0.35 eV on average and by up to 0.6."}, "notes": ["HSE06's band edges were sought on its k-mesh, at points where the ground state's bands lie at or near their edges, and where its own levels pointed to a narrower gap. So a place that symmetry doesn't fix is usually taken from those bands, and is only rough.", "Real 4f levels can lie within the gap, and absorb light below it.", "Coordinates of k are in the reciprocal axes of the conventional cell.", "The remaining notes are on the crystal's structure and ground state.", "Nd and Dy are calculated as trivalent, with their 4f electrons held in the core, so those moments and levels are left out. Their PAW files are pslibrary's, regenerated with an added f projector that was set by agreement with VASP."], "values": {"band_gap_eV": 3.5, "gap_type": "indirect, but nearly direct", "valence_top_at": "near k = (0.2, 0, 0)", "conduction_bottom_at": "Γ", "least_direct_gap_eV": 3.51, "least_direct_gap_at": "Γ"}, "structure": {"cell": {"a": 3.957, "c": 8.968}, "sites": [["Li", "2c", 0.5, 0, 0], ["Nd", "1a", 0, 0, 0.3733], ["Dy", "1b", 0.5, 0.5, 0.6283], ["O", "2c", 0.5, 0, 0.5106], ["Se", "1a", 0, 0, 0.826], ["Se", "1b", 0.5, 0.5, 0.1791]], "relaxed_in": "r²SCAN", "starting_structure": "a calculated one from the Open Quantum Materials Database"}, "ground_state": {"method": "r²SCAN", "program": "our DFT code", "energy_above_hull_meV_per_atom": 14, "band_gap_eV": 3.15, "magnetic_order_without_4f_moments": "none"}, "run_times": {"this_property": ["Our DFT code, HSE06 single point with band energies (8 atoms, 75 k-points, bands at 6 k-points): 93 s on 16 vCPUs (Intel Xeon)."]}}